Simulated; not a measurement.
{"formula": "Y2RuAuGa4", "space_group": "Amm2", "property": "Mössbauer parameters", "of": {"nucleus": "99Ru"}, "method": {"name": "r²SCAN", "program": "dft", "known_error": "In our tests its isomer shifts missed 11 measured ones by 0.06 mm/s on average, of a range of 1.9."}, "notes": ["The parameters are for atoms at rest. Velocities are for the γ ray of 89.4 keV. The coupling is eQVzz, for the excited level's tabulated quadrupole moment Q of +231 mb (Stone, IAEA, INDC(NDS)-0833, 2021).", "The isomer shift is against Ru metal, from the density at the nucleus by a straight line that is fitted to the measured shifts of 11 sites. Four of those are complex ions, which we calculated in salts of our own choice. We haven't compared this nucleus's calculated couplings with measured ones.", "Spin–orbit coupling is left out, which can move the gradients at and beside Au. In our tests it moved some heavy elements' by next to nothing, and Bi's in Bi₂Se₃ by over half."], "structure": {"cell": {"a": 6.734, "b": 4.332, "c": 10.24}, "sites": [["Y", "2a", 0, 0, 0], ["Y", "2b", 0.5, 0, 0.1647], ["Ru", "2a", 0, 0, 0.2857], ["Au", "2b", 0.5, 0, 0.8746], ["Ga", "4c", 0.1905, 0, 0.7106], ["Ga", "4c", 0.2985, 0, 0.4473]], "relaxed_in": "r²SCAN", "starting_structure": "a calculated one from the Open Quantum Materials Database"}, "values": {"sites": {"Ru": {"isomer_shift_mm_per_s": -0.37, "quadrupole_coupling_mm_per_s": 0.19, "Vzz_1e21_V_per_m2": 2.4, "asymmetry": 0.17, "Vzz_axis": "along a"}}}, "ground_state": {"method": "r²SCAN", "program": "dft", "energy_above_hull_meV_per_atom": 79, "magnetic_order": "none"}, "notes_on_the_results": {"notes": ["By Löwdin's projections, Ru's d orbitals hold 7.52 electrons, and dxy + dx²−y² − (dxz + dyz)/2 − dz² is +0.11, with z along the axis of Vzz. These counts move charge from anions to cations, so they compare only between sites with like neighbours, and to about 0.03 electron. A positive imbalance makes Vzz more positive, but uneven p orbitals, which aren't counted, often outweigh it."]}, "run_times": {"this_property": ["r²SCAN single point with electric field gradients, 2 runs (8 atoms): 21 s (1,344 k-points) and 31 s (2,560 k-points) on 16 vCPUs (AMD EPYC).", "r²SCAN single point (8 atoms, 576 k-points): 42 s on 4 vCPUs (AMD EPYC).", "Together these used 17 vCPU-minutes."]}}